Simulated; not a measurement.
{"formula": "Sr3CaO4", "space_group": "Cmmm", "property": "quasiparticle band gap", "method": {"name": "G₀W₀ from r²SCAN, without phonons or spin–orbit coupling, but for the values that name the coupling", "program": "dft", "known_error": "In our tests on 25 oxides such as SnO₂, CaO and LaAlO₃, G₀W₀ from r²SCAN missed 12 measured band gaps by 0.4 eV on average, either way, and lay 0.3 above 13 edges of absorption."}, "notes": ["For the gap with spin–orbit coupling, each band edge is moved as the coupling moves it in r²SCAN.", "Excitons absorb light below this gap: by some tens of meV in a covalent semiconductor, by up to several tenths of an eV in an oxide, and by 1 to 4 eV where molecular ions or separate groups, such as NO₂⁻ or VO₄³⁻, hold them.", "The DFT code gives the quasiparticle levels, and our own scripts extrapolate them in plane waves and k-points and interpolate them onto a denser mesh of k-points.", "Coordinates of k are in the reciprocal axes of the conventional cell."], "caution": "Some of these results are doubtful; see the notes after them.", "values": {"band_gap_eV": 5.72, "gap_type": "indirect, but nearly direct", "valence_top_at": "Γ", "conduction_bottom_at": "zone-boundary point k = (0, 1, 0.5)", "least_direct_gap_eV": 5.75, "least_direct_gap_at": "Γ", "numerical_error_eV": 0.1, "quasiparticle_weight_at_valence_top": 0.76, "quasiparticle_weight_at_conduction_bottom": 0.84, "gap_between_the_same_states_in_r²SCAN_eV": 3.78, "gap_between_the_same_states_with_bare_exchange_eV": 13.3, "band_gap_with_spin_orbit_eV": 5.7, "least_direct_gap_with_spin_orbit_eV": 5.73}, "structure": {"cell": {"a": 7.181, "b": 10.146, "c": 3.587}, "sites": [["Sr", "2a", 0, 0, 0], ["Sr", "4f", 0.25, 0.25, 0.5], ["Ca", "2b", 0.5, 0, 0], ["O", "4h", 0.2589, 0, 0.5], ["O", "4i", 0, 0.2551, 0]], "relaxed_in": "r²SCAN", "starting_structure": "a calculated one from the Alexandria database"}, "ground_state": {"method": "r²SCAN", "program": "dft", "energy_above_hull_meV_per_atom": 27, "band_gap_eV": 3.78, "magnetic_order": "none"}, "notes_on_the_results": {"notes": ["Other k-points, in another valley or along a flat band, lie so near an edge in energy that whether the gap is direct is too close to tell. Taken at face value, the conduction band is 0.03 eV higher at Γ than at the zone-boundary point k = (0, 1, 0.5).", "On 45 k-points, with the screening and the empty bands cut off at 100 eV, G₀W₀'s gap is an unconverged 5.12 eV. Extrapolating the mesh, from 16 and 45 points, changes that by +0.02 eV. Extrapolating the basis, by runs with harder PAW files and cutoffs of up to 260 eV on a coarser mesh, and by a remainder that is fitted to higher cutoffs in small cells, changes it by +0.59 eV. The numerical error is about ±0.10 eV, mostly from the basis."]}, "run_times": {"this_property": ["G₀W₀@r²SCAN quasiparticle energies with their ground state, 6 runs (8 atoms): from 9 s (8 k-points, 329 bands, 100 eV screening cutoff) to 65 s (8 k-points, 1,276 bands, 260 eV screening cutoff) on 4 vCPUs (AMD EPYC), summing to 2.5 min.", "r²SCAN single point with band energies (8 atoms, 80 k-points, bands at 12 k-points): 8 s on 4 vCPUs (AMD EPYC).", "r²SCAN+SOC single point with band energies (8 atoms, 80 k-points, with a search for the band edges over many further k-points): 10 s on 16 vCPUs (AMD EPYC).", "Together these used 13 vCPU-minutes."]}}